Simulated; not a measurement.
{"material": "amorphous Si₆₂H₃₈ at 1.868 g/cm³", "family": "covalent amorphous films", "design": {"base": "Si", "second": "H", "second_percent": 38, "third": null, "third_percent": 0, "fourth": null, "fourth_percent": 0, "packing": 88}, "nominal_atomic_percent": {"H": 38.0, "Si": 62.0}, "method": "One cell of this glass, which learned potentials quenched from the melt and DFT then relaxed. One cell's values scatter about the glass's. Springs hindered gas molecules from forming while it was hot, and where there is Si they also hinder any O from bonding to C or H. The density is an input. So fast a quench leaves far more dangling bonds than a real film has, and the composition may really crystallise or unmix. VASP then calculated the cells in r²SCAN+rVV10 at one k-point, without spin. A cell counts as relaxed if no force is over 0.15 eV/Å. A learned potential proposes how the ions follow a strain or a field, and directions in which it slides are pinned. That can leave one cell's modulus a fifth too high. The moduli are Voigt's averages, an upper bound. Neighbours are counted within 0.4 Å of the sum of their covalent radii but not across four-membered rings, and their means are over the atoms other than hydrogen. The mean bond length averages each kind of bond's median, and leaves out bonds to hydrogen. The formation energy is from the elements' crystals and molecules, whose runs had their own cutoff and k-meshes, with no correction. The electrons' responses are plain r²SCAN's. The spectrum is of independent electrons on a finer mesh, with the empty bands raised by HSE06's shift. The index is at 633 nm, from ε∞ in a finite field, with that spectrum's dispersion. A defect's absorption can pull a cell's index below √ε∞.", "check_against_measurements": {"summary": "Against measurements on deposited films, at their measured densities, this method's mean error, and its root-mean-square error in a change, were: Young's modulus 15% high and 31% (9 cases, and 4 with no value); index 31% high and 76% (10 cases, and 7 with no value); dielectric constant κ 4% low and 23% (13 cases, and 1 with no value). Over amorphous materials of all sorts, they were 1% high and 2% for 50 bond lengths, and 1% high and 13% for 53 coordination numbers. The index did no better than predicting no change. No formation energy or thermal conductivity was compared.", "properties": {"Young's modulus": {"bar": "missed, with an error in a change of 31%, against a bar of 22% and 143% for predicting no change", "least_change_taken_as_resolved": "37%"}, "dielectric constant κ": {"bar": "missed, with an error in a change of 23%, against a bar of 15% and 40% for predicting no change", "least_change_taken_as_resolved": "27%"}, "mean bond length": {"bar": "missed, with an error in a change of 2.7% among films, against a bar of 2% and 22% for predicting no change", "least_change_taken_as_resolved": "4%"}, "mean coordination number": {"bar": "missed, with an error in a change of 13% (15% among films), against a bar of 10% and 69% for predicting no change", "least_change_taken_as_resolved": "17%"}}, "failed": {"refractive index": "an error in a change of 76%, against a bar of 3.5% and 18% for predicting no change"}}, "atoms_in_the_cell": {"H": 52, "Si": 85}, "density_g_per_cm3": 1.868, "youngs_modulus_gpa": 56.029, "mean_coordination": 4.0, "mean_bond_length_angstrom": 2.346, "formation_energy_ev_per_atom": 0.18, "pressure_gpa": 0.938, "bulk_modulus_gpa": 39.578, "shear_modulus_gpa": 22.162, "failures": [], "structure_from_the_learned_potential": {"cubic_cell_side_angstrom": 12.944, "positions_angstrom": {"H": [[12.497, 2.055, 4.57], [0.685, 2.027, 9.825], [6.619, 4.02, 6.932], [4.409, 7.845, 0.082], [10.091, 3.167, 8.562], [7.333, 5.16, 9.122], [10.512, 6.106, 3.482], [12.31, 4.745, 3.952], [2.682, 8.923, 0.993], [12.582, 7.09, 2.287], [2.235, 6.222, 3.234], [9.703, 5.156, 1.503], [4.12, 7.358, 10.602], [1.049, 2.452, 0.126], [2.05, 6.593, 8.935], [8.442, 7.318, 7.647], [5.553, 7.197, 8.751], [12.885, 6.984, 12.771], [12.871, 3.506, 11.467], [4.964, 5.478, 5.092], [3.987, 3.535, 9.44], [10.771, 3.377, 3.599], [11.067, 5.489, 10.086], [0.928, 0.913, 2.986], [12.599, 2.759, 2.256], [1.195, 1.824, 6.275], [8.478, 2.683, 9.689], [1.807, 6.792, 11.358], [9.632, 8.755, 10.059], [11.622, 10.529, 7.252], [8.731, 0.351, 8.43], [4.611, 5.502, 0.141], [1.083, 5.005, 7.474], [1.696, 4.341, 9.725], [10.04, 4.975, 7.35], [12.399, 3.574, 8.335], [11.358, 5.663, 12.828], [3.491, 9.066, 11.576], [2.137, 2.336, 3.954], [12.16, 1.085, 6.279], [2.89, 6.463, 6.735], [10.271, 7.36, 1.692], [12.78, 12.65, 4.705], [12.459, 1.139, 11.526], [6.949, 1.666, 8.015], [2.549, 3.448, 7.41], [0.018, 3.636, 5.966], [3.072, 4.504, 3.79], [3.953, 12.546, 6.318], [3.699, 5.111, 11.134], [4.17, 5.658, 8.874], [0.841, 5.813, 5.417]], "Si": [[0.521, 9.691, 11.421], [10.012, 2.845, 12.498], [3.985, 2.638, 1.377], [4.196, 10.059, 8.77], [0.304, 12.156, 8.621], [11.694, 0.63, 7.609], [8.6, 8.367, 4.047], [6.954, 3.297, 5.674], [12.178, 6.405, 9.686], [5.071, 2.169, 4.841], [11.868, 2.453, 11.171], [1.234, 10.749, 6.904], [1.884, 12.438, 1.089], [12.162, 9.788, 0.558], [8.394, 12.903, 11.478], [1.632, 1.006, 9.303], [6.803, 5.358, 10.503], [6.63, 11.535, 10.702], [9.461, 1.624, 1.487], [7.978, 4.532, 3.973], [2.283, 11.294, 3.116], [0.441, 7.373, 11.432], [8.726, 1.697, 5.585], [5.349, 4.309, 0.638], [6.527, 8.223, 5.114], [0.604, 11.379, 4.757], [8.979, 10.503, 6.919], [10.593, 11.854, 11.846], [2.283, 1.626, 0.195], [4.325, 11.955, 11.303], [7.698, 0.322, 0.722], [8.279, 2.237, 11.095], [11.421, 2.592, 8.868], [3.038, 7.367, 3.747], [5.699, 0.358, 3.543], [5.719, 8.518, 0.24], [5.219, 6.526, 4.059], [5.478, 0.838, 1.301], [10.009, 5.082, 0.052], [11.918, 10.884, 10.106], [12.24, 9.446, 4.52], [9.071, 8.241, 1.788], [8.373, 6.355, 11.921], [3.176, 1.01, 11.03], [1.143, 5.421, 8.881], [2.172, 9.062, 2.388], [10.987, 0.108, 2.347], [5.687, 10.389, 1.623], [9.42, 2.765, 3.534], [10.791, 9.838, 8.3], [5.253, 10.135, 5.437], [9.466, 6.268, 4.528], [10.736, 5.944, 6.46], [8.012, 11.109, 1.547], [11.581, 7.675, 7.825], [4.536, 5.981, 10.271], [0.337, 8.568, 6.484], [7.65, 12.831, 4.655], [6.723, 9.25, 11.132], [2.45, 7.674, 5.992], [5.609, 1.187, 8.451], [9.504, 0.037, 7.192], [7.326, 7.023, 0.929], [4.603, 11.243, 3.548], [9.986, 10.004, 4.849], [3.346, 9.702, 6.702], [5.829, 11.835, 8.568], [4.723, 2.477, 10.178], [3.366, 3.074, 3.581], [4.241, 11.936, 0.599], [7.583, 8.486, 7.249], [8.914, 8.546, 11.362], [12.326, 12.074, 0.679], [12.591, 4.94, 5.391], [2.256, 2.002, 7.291], [6.329, 3.384, 11.608], [6.494, 5.412, 2.394], [9.318, 11.703, 3.428], [6.851, 11.492, 6.445], [12.843, 8.552, 2.423], [9.763, 9.887, 0.15], [4.199, 1.045, 6.63], [12.576, 1.59, 3.179], [5.997, 8.6, 8.985], [2.898, 10.172, 10.784]]}}, "structure_relaxed_by_dft": {"cubic_cell_side_angstrom": 12.944, "positions_angstrom": {"H": [[12.577, 2.089, 4.535], [0.731, 2.093, 9.824], [6.621, 4.103, 6.937], [4.405, 7.857, 0.113], [10.163, 3.285, 8.544], [7.29, 5.098, 9.089], [10.556, 6.142, 3.444], [12.301, 4.722, 3.972], [2.69, 8.94, 0.999], [12.595, 7.076, 2.298], [2.213, 6.21, 3.217], [9.612, 5.115, 1.495], [4.114, 7.297, 10.752], [1.057, 2.427, 0.105], [2.019, 6.74, 9.02], [8.262, 7.047, 7.669], [5.388, 7.191, 8.813], [12.72, 7.033, 12.793], [12.905, 3.509, 11.479], [4.924, 5.434, 5.031], [4.008, 3.524, 9.448], [10.805, 3.395, 3.571], [11.043, 5.498, 10.071], [0.929, 0.921, 2.875], [12.583, 2.797, 2.205], [1.194, 1.748, 6.26], [8.512, 2.687, 9.656], [1.731, 6.714, 11.493], [9.638, 8.698, 10.036], [11.648, 10.626, 7.177], [8.706, 0.309, 8.388], [4.679, 5.524, 0.145], [1.181, 5.082, 7.518], [1.724, 4.453, 9.805], [9.954, 5.026, 7.306], [12.51, 3.613, 8.366], [11.353, 5.615, 12.878], [3.487, 9.005, 11.578], [2.271, 2.037, 3.948], [12.162, 1.111, 6.271], [2.962, 6.494, 6.753], [10.334, 7.349, 1.666], [12.737, 12.657, 4.67], [12.456, 1.12, 11.472], [6.966, 1.691, 7.993], [2.488, 3.453, 7.397], [12.918, 3.646, 6.046], [2.817, 4.371, 3.867], [3.994, 12.593, 6.265], [3.703, 5.0, 11.204], [4.118, 5.644, 8.946], [0.805, 5.839, 5.453]], "Si": [[0.534, 9.678, 11.406], [10.015, 2.821, 12.481], [3.98, 2.66, 1.38], [4.187, 10.077, 8.757], [0.286, 12.198, 8.626], [11.677, 0.685, 7.608], [8.57, 8.391, 3.993], [6.985, 3.382, 5.679], [12.149, 6.428, 9.691], [5.112, 2.232, 4.852], [11.892, 2.464, 11.162], [1.227, 10.775, 6.91], [1.909, 12.432, 1.095], [12.193, 9.803, 0.569], [8.382, 12.896, 11.462], [1.637, 1.028, 9.307], [6.782, 5.335, 10.473], [6.632, 11.507, 10.664], [9.448, 1.647, 1.496], [8.001, 4.572, 3.95], [2.29, 11.308, 3.125], [0.385, 7.359, 11.478], [8.758, 1.791, 5.608], [5.385, 4.299, 0.629], [6.507, 8.178, 5.104], [0.586, 11.401, 4.756], [8.891, 10.316, 6.939], [10.61, 11.87, 11.844], [2.299, 1.616, 0.186], [4.343, 11.938, 11.313], [7.687, 0.36, 0.71], [8.294, 2.221, 11.053], [11.472, 2.66, 8.855], [3.019, 7.354, 3.744], [5.742, 0.397, 3.574], [5.723, 8.525, 0.251], [5.204, 6.51, 4.025], [5.478, 0.851, 1.327], [9.984, 5.058, 0.052], [11.91, 10.878, 10.083], [12.232, 9.445, 4.529], [9.111, 8.197, 1.746], [8.381, 6.328, 11.87], [3.196, 0.988, 11.019], [1.17, 5.514, 8.926], [2.182, 9.069, 2.396], [10.977, 0.132, 2.362], [5.724, 10.402, 1.637], [9.442, 2.797, 3.548], [10.826, 9.906, 8.217], [5.266, 10.12, 5.436], [9.489, 6.307, 4.473], [10.703, 5.983, 6.442], [8.036, 11.159, 1.556], [11.568, 7.702, 7.82], [4.503, 5.928, 10.353], [0.357, 8.577, 6.501], [7.697, 12.881, 4.707], [6.716, 9.22, 11.121], [2.469, 7.683, 6.002], [5.638, 1.187, 8.443], [9.5, 0.056, 7.139], [7.338, 7.009, 0.883], [4.638, 11.272, 3.566], [9.964, 9.981, 4.878], [3.348, 9.734, 6.684], [5.847, 11.837, 8.526], [4.748, 2.459, 10.176], [3.341, 3.009, 3.6], [4.275, 11.93, 0.607], [7.563, 8.317, 7.27], [8.914, 8.529, 11.336], [12.33, 12.089, 0.689], [12.567, 4.94, 5.415], [2.245, 1.993, 7.278], [6.357, 3.361, 11.609], [6.519, 5.416, 2.371], [9.336, 11.714, 3.468], [6.9, 11.457, 6.438], [12.849, 8.54, 2.438], [9.751, 9.883, 0.137], [4.218, 1.089, 6.625], [12.594, 1.627, 3.133], [5.945, 8.558, 8.989], [2.921, 10.135, 10.794]]}}, "run_times": ["melt and quenches on learned NEPs in LAMMPS, and an anneal on PET-MAD-S 1.6, 6 runs (136 to 137 atoms): 5,197 to 5,344 s each on 4 vCPUs (AMD EPYC).", "r²SCAN+rVV10 relaxation in VASP, 6 runs (136 to 137 atoms): 430 to 752 s each on 16 vCPUs (AMD EPYC, Intel Xeon).", "r²SCAN response to a field in VASP, with no result, 2 runs: 49 to 116 s each on 16 vCPUs (AMD EPYC).", "r²SCAN+rVV10 elastic constants in VASP, 6 runs (136 to 137 atoms): 609 to 1,675 s each on 16 vCPUs (AMD EPYC).", "HSE06 levels in VASP, 4 runs (136 to 137 atoms): 72 to 143 s each on 16 vCPUs (AMD EPYC, Intel Xeon).", "r²SCAN optical spectrum in VASP, 4 runs (136 to 137 atoms): 355 to 662 s each on 16 vCPUs (AMD EPYC, Intel Xeon).", "r²SCAN response to a field in VASP, 2 runs (136 to 137 atoms): 759 to 1,070 s each on 16 vCPUs (AMD EPYC).", "r²SCAN+rVV10 force constants in VASP, 2 runs (136 to 137 atoms): 711 to 903 s each on 16 vCPUs (AMD EPYC)."]}